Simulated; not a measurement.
{"formula": "Na2Pr4O2Cl9", "space_group": "P2_1/m", "property": "surface energy and band edges", "of": {"face": "(1 0 -1)", "termination": "2 Cl, with Cl at 0.71 Å beneath it as cut"}, "method": {"name": "r²SCAN on a slab", "program": "our DFT code", "known_error": "Magnets with a gap are untested, and on ten faces of other crystals ionisation energies were on average 0.8 eV too low in r²SCAN and 0.4 eV off in HSE06, and up to 1.7 and 1.1 too low."}, "notes": ["The slab was started in the crystal's magnetic order, and no other was tried at the face.", "The band edges are the crystal's own, and leave out the face's states in the gap.", "The cut breaks 8.2 Pr–Cl (2.89 to 2.95 Å) and 3.3 Na–Cl (2.87 Å) bonds per nm², for the two new faces together.", "The slab's atoms weren't shaken in DFT, so any distortion that orders the orbitals at the face may have been missed. In our tests with a U on six faces whose ions have a choice of orbitals, shaking lowered two surface energies, by 12 and 23%.", "The band edges leave out the 4f levels of Pr, which may really lie in the gap and set the ionisation energy or the affinity.", "The slab is bare and stoichiometric. A learned potential (PET-OMat) chose its cut and starting positions, from which r²SCAN relaxed it, with its middle held. A reconstruction may have been missed.", "The remaining notes are on the crystal's structure and ground state.", "Pr is calculated as trivalent, with its 4f electrons held in the core, so their moment and levels are left out. Its PAW file is pslibrary's, regenerated with an added f projector that was set by agreement with VASP.", "Pr's filled 4f level can really lie above the anions' bands, and narrow the gap greatly.", "r²SCAN can choose the wrong magnetic order, or give one to a crystal that really has none."], "caution": "The crystal's structure or ground state is in some doubt; see the notes after the results.", "structure": {"cell": {"a": 8.238, "b": 11.588, "c": 9.291, "beta": 106.98}, "sites": [["Na", "4f", 0.2265, 0.0169, 0.4319], ["Pr", "2e", 0.3668, 0.25, 0.7801], ["Pr", "2e", 0.3883, 0.25, 0.1646], ["Pr", "4f", 0.278, 0.5473, 0.9543], ["O", "4f", 0.4467, 0.1191, 0.9856], ["Cl", "2e", 0.3188, 0.25, 0.4581], ["Cl", "2e", 0.7376, 0.25, 0.8574], ["Cl", "2e", 0.7615, 0.25, 0.2472], ["Cl", "4f", 0.0966, 0.0799, 0.684], ["Cl", "4f", 0.1027, 0.0961, 0.121], ["Cl", "4f", 0.5008, 0.5035, 0.7009]], "relaxed_in": "r²SCAN", "starting_structure": "a measured one from the Crystallography Open Database", "slab": {"atoms": 102, "thickness_A": 21.0, "surface_cell": {"a": 10.46, "b": 11.59, "gamma": 90.0}}}, "values": {"surface_energy_J_per_m2": 0.36, "ionisation_energy_eV": 3.86, "electron_affinity_eV": 2.95, "gap_at_face_eV": 0.71, "empty_surface_states_below_conduction_bottom_eV": 0.2, "tensile_surface_stress_averaged_over_directions_N_per_m": 0.6, "outer_atoms_move_out_from_slab_middle_A": {"Cl": 0.13}}, "ground_state": {"method": "r²SCAN", "program": "our DFT code", "energy_above_hull_meV_per_atom": 34, "magnetic_order_without_4f_moments": "ferromagnetic", "kind_of_order_is_decided_in_this_method": false}, "notes_on_the_results": {"notes": ["A calculation of the band edges in HSE06 failed.", "Another cut of this face gives 0.23 J/m².", "The remaining notes are on the crystal's structure and ground state.", "The magnetic order is undecided, since a rougher run with opposed spins, which are slight within the atomic spheres, ended near or below parallel spins and wasn't followed up.", "Where a spin is spread over several atoms, as here, the gap in r²SCAN was typically about half of HSE06's in our tests."]}, "run_times": {"this_property": ["The learned potential PET-OMat, first guess at the structure, which DFT may not use (34 atoms): 8 s on 4 vCPUs (Intel Xeon).", "The learned potential PET-OMat, screening and relaxations of candidate slabs, 4 runs: from 59 s (at most 96 atoms, 1 face) to 4.5 min (at most 96 atoms, 8 faces) on 16 vCPUs, summing to 11 min.", "Our DFT code, r²SCAN relaxation in a fixed cell, 8 runs (6 k-points, spin-polarised, cell with vacuum): from 89 s (68 atoms, 6 steps) to 4.8 min (102 atoms, 7 steps) on 16 vCPUs (AMD EPYC), summing to 24 min.", "Our DFT code, r²SCAN single point, 15 runs (spin-polarised): from 26 s (34 atoms, 45 k-points) to 2.6 min (102 atoms, 12 k-points, cell with vacuum) on 16 vCPUs (AMD EPYC), summing to 19 min.", "Our DFT code, r²SCAN single point with band energies, 6 runs (spin-polarised): from 14 s (34 atoms, 8 k-points, bands at 1 k-point) to 5.1 min (102 atoms, 12 k-points, bands at 14 k-points, cell with vacuum) on 16 vCPUs (AMD EPYC), summing to 18 min.", "Our DFT code, HSE06 single point with band energies (34 atoms, 8 k-points, bands at 2 k-points, spin-polarised): 7.5 min on 32 vCPUs (AMD EPYC).", "Our DFT code, HSE06 single point, unfinished, 4 runs (68 atoms, 4 k-points, spin-polarised, cell with vacuum): 5.0 h each on 32 vCPUs, summing to 20 h.", "Together these used 663 vCPU-hours.", "These runs were for 4 cuts of its faces together."]}}